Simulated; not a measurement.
{"formula": "Na4CaU3N8", "space_group": "R-3m", "property": "band gap", "method": {"name": "HSE06, without phonons or spin–orbit coupling, but for the values that name the coupling", "program": "dft", "known_error": "In our three tests on gaps that end in an empty f level, HSE06 without spin–orbit coupling lay 0 to 1.1 eV above the measured optical gap."}, "notes": ["Whether the gap is direct is left open, since the calculated cell is nearly 4 copies of a smaller one, whose bands it folds together.", "The change that spin–orbit coupling makes to the gap is from HSE06 made self-consistent with it.", "The remaining notes are on the crystal's structure and ground state.", "In our tests against measurement, r²SCAN bound U₂N₃ too strongly, by 0.12 to 0.15 eV per atom, though it had UN's formation energy right."], "values": {"band_gap_eV": 2.49, "gap_type": null, "least_direct_gap_eV": null, "band_gap_with_spin_orbit_eV": 2.16}, "structure": {"cell": {"a": 6.961, "c": 16.728}, "sites": [["Na", "3a", 0, 0, 0], ["Na", "9e", 0.5, 0, 0], ["Ca", "3b", 0, 0, 0.5], ["U", "9d", 0.5, 0, 0.5], ["N", "6c", 0, 0, 0.2312], ["N", "18h", 0.1491, 0.8509, 0.106]], "relaxed_in": "r²SCAN", "starting_structure": "a calculated one from the Alexandria database"}, "ground_state": {"method": "r²SCAN", "program": "dft", "energy_above_hull_meV_per_atom": 0, "band_gap_eV": 1.33, "band_gap_with_spin_orbit_eV": 1.14, "magnetic_order": "none"}, "run_times": {"this_property": ["HSE06 single point with band energies, 2 runs (16 atoms): 34 s (16 k-points, bands at 3 k-points) and 99 s (4×4×4 k-mesh, bands at 2 k-points) on 16 vCPUs.", "HSE06+SOC single point with band energies (16 atoms, 16 k-points, bands at 3 k-points): 1.9 min on 16 vCPUs (AMD EPYC).", "Together these used 66 vCPU-minutes."]}}